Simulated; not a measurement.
{"formula": "Zr3Ru2Ag", "space_group": "P4/mmm", "property": "plasma frequency and Fermi velocity", "method": {"name": "r²SCAN", "program": "The DFT code and BoltzTraP2 26.3.1", "known_error": "In our tests on 28 metals, its plasma frequencies missed the measured ones by 13% in the median and were mostly too high, most of all in the magnets Fe and FeSn, at 1.7 and 2.6 times the measured."}, "notes": ["BoltzTraP2 interpolated the bands from 1125 irreducible k-points. The sums over the Fermi surface are at 300 K, without spin–orbit coupling. The plasma frequency is Drude's, unscreened. All electrons are taken to have one mean free path λ, which isn't calculated. Correlations that make electrons heavier are left out."], "structure": {"cell": {"a": 3.247, "c": 10.405}, "sites": [["Zr", "1a", 0, 0, 0], ["Zr", "2g", 0, 0, 0.3144], ["Ru", "2h", 0.5, 0.5, 0.1591], ["Ag", "1d", 0.5, 0.5, 0.5]], "relaxed_in": "r²SCAN", "starting_structure": "a calculated one from the Alexandria database"}, "values": {"plasma_frequency_eV": 3.96, "rms_fermi_velocity_1e5_m_per_s": 4.46, "resistivity_times_mean_free_path_1e-16_ohm_m2": 15.4, "lowest_plasma_frequency_eV": 2.7, "highest_plasma_frequency_eV": 4.46, "resistivity_times_mean_free_path_along_best_axis_1e-16_ohm_m2": 12.1, "resistivity_times_mean_free_path_along_worst_axis_1e-16_ohm_m2": 33.0}, "ground_state": {"method": "r²SCAN", "program": "dft", "energy_above_hull_meV_per_atom": 61, "magnetic_order": "none"}, "notes_on_the_results": {"notes": ["The plasma frequency is 4.46 eV in the ab plane and 2.70 along c, with a root mean square of 3.96. On their own k-mesh, these sums have 0.55 states per eV and atom at the Fermi level.", "The resistivity times λ is 12.1 × 10⁻¹⁶ Ω m² in the ab plane and 33.0 along c, with a harmonic mean of 15.4."]}, "run_times": {"this_property": ["r²SCAN single point with band energies, 5 runs (6 atoms, 392 k-points): from 13 s (bands at 72 k-points) to 35 s (bands at 320 k-points) on 4 vCPUs (AMD EPYC), summing to 2.0 min.", "r²SCAN single point with band energies, 2 runs (6 atoms, 392 k-points): 9 s (bands at 429 k-points) and 16 s (bands at 1,125 k-points) on 16 vCPUs (AMD EPYC).", "BoltzTraP2, band interpolation and Boltzmann transport, 4 runs (6 atoms): from 3 s (5 bands, 72 irreducible k-points) to 16 s (7 bands, 1,125 irreducible k-points) on 4 vCPUs (AMD EPYC), summing to 28 s.", "Together these used 17 vCPU-minutes."]}}